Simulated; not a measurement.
{"formula": "BaMgAu4Sn2", "space_group": "R-3m", "property": "Mössbauer parameters", "of": {"nucleus": "197Au"}, "method": {"name": "r²SCAN", "program": "dft", "known_error": "Those of linear gold(I) were 11 to 38% too small, and those of square-planar gold(III) up to 1.9 mm/s off, most of all where the measured one is near zero."}, "notes": ["Spin–orbit coupling is left out, which can move the gradients at and beside Au and Sn. In our tests it moved some heavy elements' by next to nothing, and Bi's in Bi₂Se₃ by over half.", "The line was fitted to shifts from −1.47 to +2.45 mm/s, so one outside that range may be further off."], "caution": "Some of these results are doubtful; see the notes after them.", "structure": {"cell": {"a": 4.737, "c": 29.082}, "sites": [["Ba", "3a", 0, 0, 0], ["Mg", "3b", 0, 0, 0.5], ["Au", "6c", 0, 0, 0.1449], ["Au", "6c", 0, 0, 0.4046], ["Sn", "6c", 0, 0, 0.2425]], "relaxed_in": "r²SCAN", "starting_structure": "a calculated one from the Alexandria database"}, "values": {"sites": {"Au1": {"isomer_shift_mm_per_s": null, "quadrupole_splitting_mm_per_s": -0.02}, "Au2": {"isomer_shift_mm_per_s": null, "quadrupole_splitting_mm_per_s": 2.19, "Vzz_1e21_V_per_m2": 20.6, "asymmetry": 0, "Vzz_axis": "along c (towards a neighbouring Mg)"}}}, "ground_state": {"method": "r²SCAN", "program": "dft", "energy_above_hull_meV_per_atom": 84, "magnetic_order": "none"}, "notes_on_the_results": {"notes": ["The parameters are for atoms at rest. Velocities are for the γ ray of 77.3 keV. The splitting has the sign of eQVzz, for the ground level's tabulated quadrupole moment Q of +547 mb (Stone, IAEA, INDC(NDS)-0833, 2021). A site's number counts its element's sites in the structure's order.", "At Au1 the isomer shift comes out as +2.42 mm/s.", "At Au1, a coarser mesh of k-points changes the quadrupole splitting by 0.02 mm/s.", "So its gradient, in 10²¹ V/m², isn't given as a value: Vzz = −0.151 along c (towards a neighbouring Sn) and η = 0.", "At Au2 the isomer shift comes out as +5.50 mm/s.", "By Löwdin's projections in the DFT code, Au1's d orbitals hold 9.75 electrons, and dxy + dx²−y² − (dxz + dyz)/2 − dz² is +0.03, with z along the axis of Vzz; Au2's d orbitals hold 9.70 electrons, and dxy + dx²−y² − (dxz + dyz)/2 − dz² is −0.04, with z along the axis of Vzz. These counts move charge from anions to cations, so they compare only between sites with like neighbours, and to about 0.03 electron. A positive imbalance makes Vzz more positive, but uneven p orbitals, which aren't counted, often outweigh it.", "The isomer shift is against a source in Pt, from the density at the nucleus by a straight line that is fitted to the measured shifts of 12 sites. It misses those by nearly a fifth of their range, so the shift isn't given as a value."]}, "run_times": {"this_property": ["r²SCAN single point with electric field gradients (8 atoms, 2,700 k-points): 77 s on 4 vCPUs (Intel Xeon).", "r²SCAN single point with electric field gradients on a coarser k-mesh as a check (8 atoms, 1,323 k-points): 27 s on 4 vCPUs (Intel Xeon).", "r²SCAN single point (8 atoms, 578 k-points): 20 s on 4 vCPUs (AMD EPYC).", "Together these used 8.3 vCPU-minutes."]}}